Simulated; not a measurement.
{"formula": "C7H13N3", "space_group": "P-1", "property": "electric field gradients and quadrupole couplings", "method": {"name": "r²SCAN+rVV10", "program": "dft", "known_error": "In our tests on 74 crystals, 83 quadrupole couplings of various elements lay typically 10% from the measured ones, and within 25% four times in five, though small ones can be far off."}, "notes": ["The gradients are for atoms at rest. Vzz is the tensor's principal value of largest size. A coupling is the size of eQVzz/h, for the isotope's tabulated quadrupole moment Q (Stone, IAEA, INDC(NDS)-0833, 2021). A site's number counts its element's sites in the structure's order.", "Our tests had no ²H, and no ¹⁴N in a molecule. Where water or a CH₃, NH₃ or NH₄ group turns, a measured coupling is an average, and can be far smaller.", "The remaining notes are on the crystal's structure and ground state.", "In a crystal of molecules, the gap in r²SCAN+rVV10 was typically 35 to 45% narrower than by G₀W₀ in our tests."], "structure": {"cell": {"a": 5.659, "b": 8.366, "c": 8.379, "alpha": 68.2, "beta": 75.84, "gamma": 72.3}, "sites": [["C", "2i", 0.0134, 0.2732, 0.1567], ["C", "2i", 0.113, 0.255, 0.6725], ["C", "2i", 0.1683, 0.6679, 0.2991], ["C", "2i", 0.1768, 0.9507, 0.6772], ["C", "2i", 0.262, 0.657, 0.7733], ["C", "2i", 0.2769, 0.9643, 0.2107], ["C", "2i", 0.3067, 0.8006, 0.1616], ["H", "2i", 0.0629, 0.3362, 0.017], ["H", "2i", 0.1442, 0.2875, 0.2253], ["H", "2i", 0.1803, 0.2006, 0.799], ["H", "2i", 0.2026, 0.5499, 0.2611], ["H", "2i", 0.2403, 0.6252, 0.4222], ["H", "2i", 0.2096, 0.3591, 0.5901], ["H", "2i", 0.2387, 0.8415, 0.0373], ["H", "2i", 0.3532, 0.1325, 0.4991], ["H", "2i", 0.2821, 0.561, 0.7079], ["H", "2i", 0.3213, 0.9246, 0.3424], ["H", "2i", 0.376, 0.5895, 0.8793], ["H", "2i", 0.409, 0.0414, 0.1225], ["H", "2i", 0.5066, 0.7372, 0.1427], ["N", "2i", 0.0275, 0.0845, 0.197], ["N", "2i", 0.1898, 0.121, 0.5856], ["N", "2i", 0.3494, 0.8138, 0.6541]], "relaxed_in": "r²SCAN+rVV10", "starting_structure": "a measured one from the Crystallography Open Database"}, "values": {"sites": {"C1": {"Vzz_1e21_V_per_m2": 2.65, "asymmetry": 0.19}, "C2": {"Vzz_1e21_V_per_m2": 2.63, "asymmetry": 0.22}, "C3": {"Vzz_1e21_V_per_m2": -0.32, "asymmetry": 0.73}, "C4": {"Vzz_1e21_V_per_m2": 2.35, "asymmetry": 0.75}, "C5": {"Vzz_1e21_V_per_m2": 1.79, "asymmetry": 0.34}, "C6": {"Vzz_1e21_V_per_m2": 2.96, "asymmetry": 0.27}, "C7": {"Vzz_1e21_V_per_m2": -0.54, "asymmetry": 0.43}, "H1": {"Vzz_1e21_V_per_m2": 2.74, "asymmetry": 0.04, "isotope": "2H", "quadrupole_coupling_size_MHz": 0.189, "highest_NQR_line_MHz": 0.144}, "H2": {"Vzz_1e21_V_per_m2": 2.59, "asymmetry": 0.06, "isotope": "2H", "quadrupole_coupling_size_MHz": 0.179, "highest_NQR_line_MHz": 0.137}, "H3": {"Vzz_1e21_V_per_m2": 2.62, "asymmetry": 0.06, "isotope": "2H", "quadrupole_coupling_size_MHz": 0.181, "highest_NQR_line_MHz": 0.139}, "H4": {"Vzz_1e21_V_per_m2": 2.73, "asymmetry": 0.02, "isotope": "2H", "quadrupole_coupling_size_MHz": 0.189, "highest_NQR_line_MHz": 0.142}, "H5": {"Vzz_1e21_V_per_m2": 2.73, "asymmetry": 0.02, "isotope": "2H", "quadrupole_coupling_size_MHz": 0.189, "highest_NQR_line_MHz": 0.143}, "H6": {"Vzz_1e21_V_per_m2": 2.74, "asymmetry": 0.06, "isotope": "2H", "quadrupole_coupling_size_MHz": 0.189, "highest_NQR_line_MHz": 0.145}, "H7": {"Vzz_1e21_V_per_m2": 2.65, "asymmetry": 0.03, "isotope": "2H", "quadrupole_coupling_size_MHz": 0.183, "highest_NQR_line_MHz": 0.139}, "H8": {"Vzz_1e21_V_per_m2": 2.67, "asymmetry": 0.23, "isotope": "2H", "quadrupole_coupling_size_MHz": 0.184, "highest_NQR_line_MHz": 0.149}, "H9": {"Vzz_1e21_V_per_m2": 2.74, "asymmetry": 0.03, "isotope": "2H", "quadrupole_coupling_size_MHz": 0.189, "highest_NQR_line_MHz": 0.143}, "H10": {"Vzz_1e21_V_per_m2": 2.53, "asymmetry": 0.06, "isotope": "2H", "quadrupole_coupling_size_MHz": 0.175, "highest_NQR_line_MHz": 0.134}, "H11": {"Vzz_1e21_V_per_m2": 2.66, "asymmetry": 0.03, "isotope": "2H", "quadrupole_coupling_size_MHz": 0.184, "highest_NQR_line_MHz": 0.139}, "H12": {"Vzz_1e21_V_per_m2": 2.74, "asymmetry": 0.08, "isotope": "2H", "quadrupole_coupling_size_MHz": 0.189, "highest_NQR_line_MHz": 0.146}, "H13": {"Vzz_1e21_V_per_m2": 2.78, "asymmetry": 0.03, "isotope": "2H", "quadrupole_coupling_size_MHz": 0.192, "highest_NQR_line_MHz": 0.145}, "N1": {"Vzz_1e21_V_per_m2": -10.5, "asymmetry": 0.02, "Vzz_axis": "at 74° to its shortest bond (to C)", "isotope": "14N", "quadrupole_coupling_size_MHz": 5.17, "highest_NQR_line_MHz": 3.9}, "N2": {"Vzz_1e21_V_per_m2": -9.02, "asymmetry": 0.42, "Vzz_axis": "at 71° to the line to its nearest atom, an H", "isotope": "14N", "quadrupole_coupling_size_MHz": 4.46, "highest_NQR_line_MHz": 3.81}, "N3": {"Vzz_1e21_V_per_m2": 6.35, "asymmetry": 0.36, "Vzz_axis": "at 43° to its shortest bond (to C)", "isotope": "14N", "quadrupole_coupling_size_MHz": 3.14, "highest_NQR_line_MHz": 2.63}}}, "ground_state": {"method": "r²SCAN+rVV10", "program": "dft", "energy_above_hull_meV_per_atom": 132, "magnetic_order": "none"}, "notes_on_the_results": {"notes": ["By Löwdin's projections, N1's p orbital along the axis of Vzz holds 1.65 electrons, and the two across it 1.15 each on average; N2's p orbital along the axis of Vzz holds 1.68 electrons, and the two across it 1.22 each on average; N3's p orbital along the axis of Vzz holds 1.10 electrons, and the two across it 1.47 each on average. These counts move charge from anions to cations, so they compare only between sites with like neighbours, and to about 0.03 electron. In our tests such counts followed large changes of a gradient, but not always those of about 10%.", "The remaining notes are on the crystal's structure and ground state.", "Its volume ends 8% smaller than in the measured structure from which it began. The calculation leaves out thermal and zero-point expansion."]}, "run_times": {"this_property": ["r²SCAN+rVV10 single point with electric field gradients (46 atoms, 120 k-points): 14 s on 16 vCPUs (AMD EPYC).", "r²SCAN+rVV10 single point (46 atoms, 120 k-points): 25 s on 16 vCPUs (AMD EPYC).", "Together these used 10 vCPU-minutes."]}}